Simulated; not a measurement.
{"formula": "CdSiAsP", "space_group": "I2_12_12_1", "property": "point defect", "of": {"defect": "O on As's site"}, "method": {"name": "r²SCAN supercell at one k-point, searched from several starting structures in PBEsol, corrected for its size, and set against HSE06's band edges", "program": "VASP 6.6.1, with our DFT code for the band edges and the permittivity, and pydefect 0.10.1 for the correction", "known_error": "Twenty donors' levels were 0.15 eV from measured ones on average, but the seven deeper than 0.1 eV were 0.4 off and the worst 1.4; formation energies were 0.5 eV off for Schottky and Frenkel pairs, nearly all in halides, and a like calculation of neutral oxygen vacancies was 0.8 eV off."}, "notes": ["Charges from +1 to −1 were calculated, in a supercell of 48 atoms whose images lie 10.7 Å apart. There, at one mean-value k-point, away from Γ, VASP relaxed nine defect structures with PBEsol, and then, with r²SCAN, the best at each charge that the defect held. A relaxation stops, often at its first step in the second functional, once it is predicted to gain under 4 meV more in the first or 8 meV in the second, and that gain is counted. One that runs out of steps may have up to 50 meV left. The size correction (after Kumagai and Oba) uses a static permittivity of 12.6 to 13.2 by axis.", "O₂ is taken as no richer than at 1000 K and 1 bar, and all else is at 0 K.", "Only the nearest neighbours are listed, so longer bonds may be left out.", "The remaining notes are on the crystal's structure and ground state.", "The gap in r²SCAN is typically 20 to 30% too narrow, by our tests."], "values": {"host_band_gap_eV": 1.85, "stable_charges": [1, -1], "transition_levels": [{"charges": "+1/-1", "above_valence_band_eV": 1.06, "below_conduction_band_eV": 0.79}], "formation_energy_with_fermi_level_at_valence_band_top_eV": {"+1": 1.37, "0": 2.96, "-1": 3.49}, "formation_energy_with_fermi_level_in_mid_gap_eV": 2.3, "growth_for_these_energies": {"favours_the_defect": "most", "chemical_potentials_from_elements_at_0_K_eV": {"O": -4.53, "As": -0.39}, "in_equilibrium_with": ["the phases into which the crystal would decompose, in its place", "elemental Si", "solid CdSiP₂ from the Materials Project", "solid Cd₃As₂ from the Materials Project", "solid SiO₂ from the Materials Project"]}}, "structure": {"cell": {"a": 5.766, "b": 5.846, "c": 10.705}, "sites": [["Cd", "4c", 0, 0.25, 0.1173], ["Si", "4c", 0, 0.25, 0.6208], ["As", "4a", 0.2884, 0, 0.25], ["P", "4b", 0.25, 0.5485, 0]], "relaxed_in": "r²SCAN", "starting_structure": "a calculated one, made by putting other elements into a structure from the Materials Project or the Crystallography Open Database and relaxing it with the learned potential PET-OMat"}, "ground_state": {"method": "r²SCAN", "program": "our DFT code", "energy_above_hull_meV_per_atom": 6, "magnetic_order": "none"}, "notes_on_the_results": {"notes": ["Aligned by the mean electrostatic potential, HSE06's valence-band top lies 0.25 eV below r²SCAN's, and its conduction-band bottom 0.10 eV above r²SCAN's, whose gap is 1.49 eV with the supercell's settings. Unless it is said below, a deep level stays put while those edges move, so its depth changes by that edge's shift.", "The level (+1/−1) takes more than one electron at once (negative U), and there the charge 0 lies 0.53 eV higher.", "At a charge of +1, it has 2 Si at 1.71 Å, where As had 2 Si at 2.35 Å and 2 Cd at 2.63 Å (of which 2 Cd are now 3.46 to 3.49 Å away), and lies 0.8 Å off the site. At a charge of −1, it has 1 Si at 1.61 Å and 2 Cd at 2.32 to 2.37 Å, where As had 2 Si at 2.35 Å and 2 Cd at 2.63 Å (of which 1 Si is now 3.13 Å away), and lies 0.9 Å off the site, and one Cd atom has moved 1.1 Å towards the defect's site.", "These energies put the crystal 6 meV per atom above its competing phases of other formulas, which is within the functional's error, so it is taken as level with them, which narrows the chemical potentials' range or fixes them."]}, "run_times": {"this_property": ["Our DFT code, r²SCAN single point (8 atoms, 72 k-points): 8 s on 4 vCPUs (AMD EPYC).", "Our DFT code, HSE06 single point with band energies (8 atoms, 75 k-points, bands at 5 k-points): 75 s on 16 vCPUs (AMD EPYC).", "Our DFT code, r²SCAN single point with band energies (8 atoms, 5×5×5 k-mesh, bands at 4 k-points): 13 s on 4 vCPUs (AMD EPYC).", "Our DFT code, r²SCAN DFPT Γ-point phonons, permittivity and Born charges with their ground state (8 atoms, 128 k-points, further k-points of its own for the field's response): 43 s on 16 vCPUs (AMD EPYC).", "pydefect, finite-size charge corrections, 8 runs: 2 to 3 s each on 4 vCPUs (AMD EPYC), summing to 21 s.", "Its runs, timed or not, include those on the perfect crystal, and any on an element, but not those behind its hull of competing phases."]}}